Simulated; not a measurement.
{"formula": "SrNiZn2", "space_group": "R3m", "property": "relaxed structure and formation energy", "method": {"name": "r²SCAN", "program": "dft", "known_error": "On alloys and other crystals with few anions or none in our tests, it missed measured formation enthalpies by 0.05 eV per atom and volumes by 1.5% on average. Its competing phases and elements may have used any of our builds. Put on one zero, their energies agreed within 0.13 meV per atom in nine of ten, but about one magnetic run in fifty ended in another state."}, "notes": ["A learned potential took the relaxation's first steps, and DFT finished it. No distortion of lower symmetry was looked for, except any that an order of spins or orbitals brings, so the crystal may be unstable against one.", "The hull is built from a list of measured and predicted phases of these elements, in the same method. Most of those were relaxed by a learned potential and then loosely by DFT, which in a few left the potential's cell as it was.", "In our tests the cohesive energies of 22 transition metals missed by 0.4 eV per atom on average, and a compound carries its elements' errors in proportion.", "The states at the Fermi level are averaged over about 0.1 eV.", "A label such as Zn1 counts that element's sites, in the structure's order.", "The formation energy is relative to fcc Sr (ferromagnetic in r²SCAN, unlike the real metal; the moments lower that metal by about 8 meV per Sr atom), ferromagnetic fcc Ni and hcp Zn."], "structure": {"cell": {"a": 4.242, "c": 16.056}, "sites": [["Sr", "3a", 0, 0, 0], ["Ni", "3a", 0, 0, 0.1856], ["Zn", "3a", 0, 0, 0.5137], ["Zn", "3a", 0, 0, 0.8123]], "relaxed_in": "r²SCAN", "before_relaxation": {"source": "a calculated one from the Alexandria database", "space_group": "R3m", "cell": {"a": 4.295, "c": 16.151}, "sites": [["Sr", "3a", 0, 0, 0], ["Ni", "3a", 0, 0, 0.1874], ["Zn", "3a", 0, 0, 0.5157], ["Zn", "3a", 0, 0, 0.8103]]}}, "values": {"formation_energy_eV_per_atom": -0.231, "energy_above_hull_meV_per_atom": 19, "cohesive_energy_eV_per_atom": 2.58, "band_gap_eV": 0.0, "states_at_fermi_level_per_eV_per_atom": 0.52, "unenhanced_sommerfeld_coefficient_mJ_per_K2_per_mol_of_atoms": 1.24, "density_g_per_cm3": 5.52, "volume_Å3_per_atom": 20.85, "magnetic_order": "none", "dimensions_of_bonding": 3, "is_polar": true, "nearest_neighbours_Å": {"Ni–Zn": 2.45, "Zn–Zn": 2.51, "Sr–Ni": 2.98}, "neighbours": {"Sr": "4 Ni (1 at 2.98 and 3 at 3.41 Å) and 7 Zn (1 at 3.01, 3 at 3.39 and 3 at 3.47 Å)", "Ni": "6 Zn (3 at 2.45 and 3 at 2.53 Å) and 4 Sr (1 at 2.98 and 3 at 3.41 Å)", "Zn1": "3 Ni at 2.45 Å, 3 Zn at 2.51 Å and 3 Sr at 3.47 Å", "Zn2": "3 Zn at 2.51 Å, 3 Ni at 2.53 Å and 4 Sr (1 at 3.01 and 3 at 3.39 Å)"}, "lowest_mixture_of_other_formulas": [{"formula": "SrNi2Zn3", "space_group": "Cmcm", "share_of_atoms": 0.75, "formation_energy_eV_per_atom": -0.267, "structure_is_from": "OQMD"}, {"formula": "SrZn", "space_group": "Pnma", "share_of_atoms": 0.25, "formation_energy_eV_per_atom": -0.201, "structure_is_from": "the Materials Project"}], "energy_above_that_mixture_meV_per_atom": 19}, "notes_on_the_results": {"notes": ["Another structure of this formula, one from OQMD in space group Cmcm, lies 2 meV per atom below the crystal, which counts as a tie, and its volume is about 4% smaller.", "No lower state came from starting with parallel or opposed spins."]}, "run_times": {"relaxation_and_ground_state": ["The learned potential PET-OMat, first guess at the structure, which DFT may not use (4 atoms): 5 s on 4 vCPUs (AMD EPYC).", "r²SCAN single point, 7 runs: from 6 s (4 atoms, 784 k-points, light settings) to 24 s (8 atoms, 392 k-points, spin-polarised, light settings) on 4 vCPUs (Intel Xeon), summing to 80 s.", "r²SCAN single point, 2 runs (8 atoms, spin-polarised, light settings): 7 s (392 k-points) and 16 s (250 k-points) on 16 vCPUs.", "r²SCAN relaxation (4 atoms, 500 k-points, 5 steps): 16 s on 4 vCPUs (Intel Xeon).", "r²SCAN relaxation (4 atoms, 2,560 k-points, 5 steps): 17 s on 16 vCPUs (Intel Xeon).", "r²SCAN single point with band energies (4 atoms, 675 k-points, bands at 264 k-points): 25 s on 4 vCPUs (Intel Xeon).", "Together these used 19 vCPU-minutes."]}}